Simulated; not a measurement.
{"material": "Hf0.5Zr0.5O2 with La on 3.12% of the cation sites, Sc on 3.12% of the cation sites and compensating vacancies on 1.56% of the O sites, stress-free", "series": ["Hf0.5Zr0.5O2 with 1 La on cation sites, 1 X on cation sites and 1 anion vacancy, in a cell of 32 formula units, stress-free: the element X changes", "Fluorite oxides with 1 La on cation sites, 1 Sc on cation sites and 1 anion vacancy, in a cell of 32 formula units, stress-free: the host changes", "Hf0.5Zr0.5O2 with 1 X on cation sites, 1 Sc on cation sites and 1 anion vacancy, in a cell of 32 formula units, stress-free: the element X changes", "Hf0.5Zr0.5O2 with n La on cation sites, n Sc on cation sites and n anion vacancies, in a cell of 32 formula units, stress-free: the number n changes"], "method": "Plane-wave PAW DFT in our DFT code, with static nuclei, in a neutral periodic cell of 32 formula units, Hf15Zr15LaScO63. Structures were searched with the learned potential PET-MAD, which also proposed the steps, and relaxed on r²SCAN+rVV10's forces at the k-point (¼, ¼, ¼). Values in r²SCAN, PBEsol and LDA are each relaxed again in that functional, on its own lattice, and HSE06's are single points on the r²SCAN+rVV10 structures. Energies, gaps and charges are taken on four k-points that include Γ, after a search for lower electronic states, which also tries spin in the main method, and in the others if the gap is narrow. A gap is between the last filled and the first empty level there, a defect's included. The smooth cutoff is centred at 570 eV, or 510 eV in HSE06. The cell's edges are free and its angles held, but for the monoclinic phase's own. The polar phase's long axis is a, its polar and spacer layers alternate along b, and its polar axis is c. Space groups are those of the pure oxides. Each phase was tested for a plateau by relaxing its atoms further, towards 0.001 eV/Å, and then its cell if they moved, and any fall of over 0.5 meV per formula unit was kept. The cations are in one fixed quasi-random arrangement. Coordinations are Hoppe's effective ones, with their weighted bond lengths. PET-MAD tried each compensating vacancy or guest anion on each site in turn, separately in each stress-free phase. The search for the tetragonal phase leans against forms in which Hf and Zr lose their eighth bond, and of two searches for a sevenfold phase, one that keeps it whole is preferred to one that half collapses. Two cells' levels are lined up by the mean electrostatic potential at their O atoms. There is no vibrational, surface or interface energy.", "known_errors": ["The checks against measurements give mean differences, for r²SCAN+rVV10 unless another method is named. Our marks were set beforehand. A value's is in brackets, and changes between compositions or stresses have to be within 50% of their size, with 80% going the right way.", "The polar phase's lattice constants, against measured ones of HfO2 with Ce, Y or Zr and of ZrO2: 0.6% off on 16 values (mark 1%). This met our marks.", "The HSE06 gap, against a film of Hf0.5Zr0.5O2: 6% too high on 1 value (mark 10%). This met our marks.", "The tetragonal phase's energy over the monoclinic's at 0 K, against the heats of that change in hot HfO2 and ZrO2: 28% too high on 2 values (mark 30%); the change is 98% off. This missed our marks.", "Whether the dopants with which one lab found a high remanent polarisation (Y, La, Sr, Ba, Nd, Sm and Er) favour polar over monoclinic HfO2, at 6.25%, more than those with a low one (Al, Ga, In, Mg, Co and Ni): 42 of 42 pairs go the right way. This met our marks. The order within either group wasn't tested.", "Which way HfO2's phases move with more Y, Sr, Ba, Mg or Ce, against experiment: 5 of 6 go the right way. This met our marks. The wrong one is Mg's.", "Other dopants weren't checked, nor the effects of vacancies or strain.", "VASP's r²SCAN+rVV10 differs by 6% on 23 energies (of 36 meV per formula unit on average).", "In undoped crystals, on 33 energies (of 47 meV per formula unit on average), the differences from the RPA are 6% for r²SCAN+rVV10, 33% for r²SCAN, 13% for PBEsol, 35% for LDA and 50% for HSE06.", "A doped cell's stress-free phases are searched twice, the second time harder. So a lower form may remain.", "Another quasi-random arrangement of the dopants changed 84 energies between phases by 24% on average, and 28 meV per formula unit at most."], "doubts": ["Some of these results are doubtful; see the notes after them."], "energy_over_the_polar_phase_meV_per_formula_unit": {"monoclinic (P2₁/c)": {"r²SCAN+rVV10": -24.9, "r²SCAN": -41.4, "PBEsol": -41.4, "LDA": -28.6, "HSE06": -51.9, "methods_agree_on_the_sign": "yes"}, "antipolar orthorhombic (Pbca)": {"r²SCAN+rVV10": -15.3, "r²SCAN": -12.2, "PBEsol": -12.4, "LDA": -14.1, "HSE06": -9.7, "methods_agree_on_the_sign": "yes"}, "tetragonal (P4₂/nmc)": {"r²SCAN+rVV10": 26.0, "r²SCAN": 26.0, "PBEsol": 20.8, "LDA": 14.1, "HSE06": 21.4, "methods_agree_on_the_sign": "yes"}}, "lowest_of_these": {"r²SCAN+rVV10": "monoclinic", "r²SCAN": "monoclinic", "PBEsol": "monoclinic", "LDA": "monoclinic", "HSE06": "monoclinic"}, "r²SCAN+rVV10_over_the_polar_phase_in_two_other_quasi_random_arrangements_searched_once_meV_per_formula_unit": [{"monoclinic": -24.4, "antipolar": -15.3, "tetragonal": 33.7, "Pbcn": 79.6}, {"monoclinic": -23.8, "antipolar": -17.5, "tetragonal": 23.1}], "changes": {"from": "Hf0.5Zr0.5O2, stress-free", "the monoclinic (P2₁/c) phase's energy over the polar phase's, in meV per formula unit": {"r²SCAN+rVV10": 14.0, "r²SCAN": 14.3, "PBEsol": 15.0, "LDA": 15.6, "HSE06": 13.7, "methods_agree_on_the_sign": "yes"}, "the antipolar orthorhombic (Pbca) phase's energy over the polar phase's, in meV per formula unit": {"r²SCAN+rVV10": 1.5, "r²SCAN": 0.8, "PBEsol": 1.6, "LDA": 1.8, "HSE06": 0.8, "methods_agree_on_the_sign": "too close to tell"}, "the tetragonal (P4₂/nmc) phase's energy over the polar phase's, in meV per formula unit": {"r²SCAN+rVV10": -27.9, "r²SCAN": -30.4, "PBEsol": -29.7, "LDA": -25.1, "HSE06": -32.8, "methods_agree_on_the_sign": "yes"}, "the polar phase's gap, in eV": {"r²SCAN+rVV10": -0.71, "r²SCAN": -0.67, "PBEsol": -0.62, "LDA": -0.66, "HSE06": -0.79, "methods_agree_on_the_sign": "yes"}, "the polar phase's last filled and first empty levels, in eV": {"HSE06": [0.03, -0.76]}}, "phases": {"polar orthorhombic (Pca2₁)": {"search": "PET-MAD relaxed 91 starts, of which 91 kept this phase, and r²SCAN+rVV10 refined 10.", "r²SCAN+rVV10": {"a_b_c_A": [5.258, 5.046, 5.086], "volume_per_cation_site_A3": 33.74, "by_element": {"La": {"coordination": 6.4, "bond_A": 2.397, "bader_charge_e": 2.12}, "Hf": {"coordination": 6.7, "bond_A": 2.129, "bader_charge_e": 2.73}, "Zr": {"coordination": 6.6, "bond_A": 2.143, "bader_charge_e": 2.69}, "Sc": {"coordination": 6.7, "bond_A": 2.17, "bader_charge_e": 2.14}, "O": {"coordination": 3.4, "bond_A": 2.138, "bader_charge_e": -1.36}}, "mean_anion_shifts_from_fluorite_A": {"tetragonal_along_a": 0.345, "polar_along_c": 0.278, "antipolar_along_c": 0.277}, "rms_shift_from_the_pure_phase_A": 0.1}, "r²SCAN": {"a_b_c_A": [5.274, 5.058, 5.101]}, "PBEsol": {"a_b_c_A": [5.249, 5.041, 5.079]}, "LDA": {"a_b_c_A": [5.204, 5.003, 5.036]}, "gap_eV": {"r²SCAN+rVV10": 3.87, "r²SCAN": 3.91, "PBEsol": 3.41, "LDA": 3.39, "HSE06": 4.93}, "lowest_sites_found": [{"what": "anion vacancy", "bonded_sites": ["Hf", "La", "Zr"], "nearest_dopant_A": 2.0}]}, "monoclinic (P2₁/c)": {"search": "PET-MAD relaxed 91 starts, of which 91 kept this phase, and r²SCAN+rVV10 refined 12.", "r²SCAN+rVV10": {"a_b_c_A": [5.288, 5.121, 5.217], "angles_deg": [90.0, 90.0, 99.0], "volume_per_cation_site_A3": 34.89, "by_element": {"La": {"coordination": 5.8, "bond_A": 2.363, "bader_charge_e": 2.13}, "Hf": {"coordination": 6.6, "bond_A": 2.124, "bader_charge_e": 2.72}, "Zr": {"coordination": 6.6, "bond_A": 2.139, "bader_charge_e": 2.68}, "Sc": {"coordination": 6.6, "bond_A": 2.157, "bader_charge_e": 2.13}, "O": {"coordination": 3.4, "bond_A": 2.136, "bader_charge_e": -1.35}}}, "r²SCAN": {"a_b_c_A": [5.322, 5.145, 5.215], "angles_deg": [90.0, 90.0, 99.2]}, "PBEsol": {"a_b_c_A": [5.294, 5.125, 5.204], "angles_deg": [90.0, 90.0, 99.4]}, "LDA": {"a_b_c_A": [5.238, 5.078, 5.171], "angles_deg": [90.0, 90.0, 99.3]}, "gap_eV": {"r²SCAN+rVV10": 3.99, "r²SCAN": 4.04, "PBEsol": 3.51, "LDA": 3.46, "HSE06": 5.03}, "last_filled_and_first_empty_levels'_shifts_from_the_polar_phase_eV": {"HSE06": [0.03, 0.13]}, "lowest_sites_found": [{"what": "anion vacancy", "bonded_sites": ["Hf", "La", "Zr"], "nearest_dopant_A": 2.1}]}, "antipolar orthorhombic (Pbca)": {"search": "PET-MAD relaxed 91 starts, of which 91 kept this phase, and r²SCAN+rVV10 refined 4.", "r²SCAN+rVV10": {"a_b_c_A": [5.25, 5.019, 5.09], "volume_per_cation_site_A3": 33.53, "by_element": {"La": {"coordination": 6.3, "bond_A": 2.401, "bader_charge_e": 2.12}, "Hf": {"coordination": 6.7, "bond_A": 2.128, "bader_charge_e": 2.72}, "Zr": {"coordination": 6.7, "bond_A": 2.148, "bader_charge_e": 2.69}, "Sc": {"coordination": 6.7, "bond_A": 2.168, "bader_charge_e": 2.14}, "O": {"coordination": 3.4, "bond_A": 2.139, "bader_charge_e": -1.36}}}, "r²SCAN": {"a_b_c_A": [5.261, 5.033, 5.105]}, "PBEsol": {"a_b_c_A": [5.242, 5.014, 5.083]}, "LDA": {"a_b_c_A": [5.202, 4.974, 5.04]}, "gap_eV": {"r²SCAN+rVV10": 4.19, "r²SCAN": 4.27, "PBEsol": 3.69, "LDA": 3.65, "HSE06": 5.26}, "last_filled_and_first_empty_levels'_shifts_from_the_polar_phase_eV": {"HSE06": [-0.08, 0.25]}, "lowest_sites_found": [{"what": "anion vacancy", "bonded_sites": ["Hf", "Hf", "La"], "nearest_dopant_A": 2.0}]}, "tetragonal (P4₂/nmc)": {"search": "PET-MAD relaxed 91 starts, of which 89 kept this phase, and r²SCAN+rVV10 refined 18.", "r²SCAN+rVV10": {"a_b_c_A": [5.19, 5.093, 5.096], "volume_per_cation_site_A3": 33.67, "by_element": {"La": {"coordination": 7.5, "bond_A": 2.45, "bader_charge_e": 2.15}, "Hf": {"coordination": 6.6, "bond_A": 2.132, "bader_charge_e": 2.73}, "Zr": {"coordination": 6.7, "bond_A": 2.151, "bader_charge_e": 2.69}, "Sc": {"coordination": 6.2, "bond_A": 2.151, "bader_charge_e": 2.13}, "O": {"coordination": 3.4, "bond_A": 2.145, "bader_charge_e": -1.36}}, "rms_shift_from_the_pure_phase_A": 0.28, "share_of_Hf_and_Zr_with_eight_bonds_of_those_that_vacancies_allow": 0.57}, "r²SCAN": {"a_b_c_A": [5.215, 5.107, 5.11]}, "PBEsol": {"a_b_c_A": [5.178, 5.088, 5.092]}, "LDA": {"a_b_c_A": [5.117, 5.047, 5.05]}, "gap_eV": {"r²SCAN+rVV10": 4.58, "r²SCAN": 4.58, "PBEsol": 4.05, "LDA": 4.06, "HSE06": 5.74}, "last_filled_and_first_empty_levels'_shifts_from_the_polar_phase_eV": {"HSE06": [-0.08, 0.73]}, "lowest_sites_found": [{"what": "anion vacancy", "bonded_sites": ["Hf", "Sc", "Zr", "Zr"], "nearest_dopant_A": 2.1}]}, "non-polar orthorhombic (Pbcn)": {"search": "PET-MAD relaxed 91 starts, of which 91 kept this phase, and r²SCAN+rVV10 refined 4.", "not_found": "In r²SCAN+rVV10 it relaxed to a structure nearer to the polar phase. It ended 0.10 Å rms from the pure polar phase, with 0 atoms over 0.7 Å from its sites, and 7% of the way to the antipolar phase. That end lies at -1.3 meV per formula unit from the polar phase."}}, "r²SCAN+rVV10_structure_of_the_polar_phase": {"cell_A": [[10.517, 0.0, 0.0], [0.0, 10.093, 0.0], [0.0, 0.0, 10.171]], "fractional_positions": {"La": "0.0023 0.9899 0.0004", "Hf": "0.0176 0.0108 0.4995; 0.9849 0.2441 0.7496; 0.0208 0.5055 0.4955; 0.9872 0.7365 0.2559; 0.2664 0.2427 0.4999; 0.2709 0.7413 0.4977; 0.4807 0.2447 0.2497; 0.4841 0.2421 0.7499; 0.5106 0.5063 0.0020; 0.5161 0.5094 0.5004; 0.4823 0.7394 0.2518; 0.7354 0.0130 0.7451; 0.7642 0.2469 0.0000; 0.7680 0.2418 0.4989; 0.7474 0.7365 0.0115", "Zr": "0.9886 0.2452 0.2491; 0.0170 0.5146 0.0029; 0.9899 0.7331 0.7300; 0.2359 0.0090 0.2539; 0.2362 0.0113 0.7493; 0.2631 0.2426 0.0012; 0.2355 0.5074 0.7499; 0.2698 0.7397 0.0019; 0.5168 0.0112 0.0005; 0.5172 0.0120 0.4982; 0.4853 0.7430 0.7492; 0.7362 0.0138 0.2469; 0.7343 0.5056 0.2541; 0.7344 0.5081 0.7523; 0.7649 0.7439 0.5013", "Sc": "0.2359 0.5086 0.2516", "O": "0.1352 0.1434 0.1285; 0.1181 0.1465 0.3775; 0.1330 0.1457 0.6232; 0.1203 0.1551 0.8707; 0.0664 0.4138 0.1771; 0.1827 0.4083 0.4324; 0.0663 0.4129 0.6784; 0.1843 0.4163 0.9315; 0.1284 0.6549 0.1228; 0.1200 0.6456 0.3760; 0.1360 0.6445 0.6201; 0.1130 0.6503 0.8713; 0.0729 0.9075 0.2087; 0.1881 0.9146 0.4457; 0.0609 0.9152 0.6935; 0.1946 0.9054 0.9266; 0.3866 0.1046 0.1252; 0.3686 0.1090 0.3763; 0.3855 0.1078 0.6252; 0.3678 0.1070 0.8751; 0.3184 0.3397 0.1796; 0.4346 0.3412 0.4319; 0.3170 0.3400 0.6801; 0.4336 0.3409 0.9272; 0.3856 0.6076 0.1247; 0.3707 0.6067 0.3754; 0.3847 0.6062 0.6243; 0.3663 0.6063 0.8747; 0.3227 0.8423 0.1810; 0.4353 0.8432 0.4278; 0.3183 0.8401 0.6793; 0.4441 0.8403 0.9304; 0.6321 0.1474 0.1237; 0.6192 0.1467 0.3727; 0.6342 0.1485 0.6234; 0.6151 0.1439 0.8738; 0.5666 0.4090 0.1794; 0.6826 0.4102 0.4326; 0.5673 0.4125 0.6832; 0.6835 0.4160 0.9328; 0.6286 0.6413 0.1319; 0.6167 0.6464 0.3791; 0.6354 0.6447 0.6291; 0.6122 0.6434 0.8803; 0.5784 0.9023 0.1731; 0.6862 0.9113 0.4262; 0.5702 0.9118 0.6788; 0.7082 0.9121 0.9267; 0.8761 0.1202 0.1288; 0.8700 0.1045 0.3763; 0.8847 0.1078 0.6232; 0.8582 0.1225 0.8670; 0.8177 0.3463 0.1771; 0.9314 0.3424 0.4275; 0.8156 0.3425 0.6762; 0.9279 0.3555 0.9214; 0.8771 0.6088 0.1254; 0.8680 0.6076 0.3757; 0.8839 0.6001 0.6227; 0.8682 0.6474 0.8781; 0.8350 0.8520 0.1590; 0.9363 0.8377 0.4370; 0.8209 0.8432 0.6809"}}, "notes_on_the_results": {"doubts": ["The cell that is listed as tetragonal is so only on average. It has distorted with the cell's own period, and only 57% of the Hf and Zr that could have eight bonds keep them. An undistorted tetragonal phase would lie higher."]}, "run_times": ["one phase's search with PET-MAD, and its r²SCAN+rVV10 relaxations in our DFT code, 20 runs (95 atoms): 236 to 6,492 s each on 8 vCPUs (AMD EPYC, Intel Xeon).", "tighter r²SCAN+rVV10 relaxations of the phases in our DFT code, 13 runs (95 atoms): 55 to 220 s each on 8 vCPUs (AMD EPYC, Intel Xeon).", "r²SCAN+rVV10 single points in our DFT code, with a search for lower electronic states and Bader charges (95 atoms): 3,048 s on 8 vCPUs (Intel Xeon).", "the phases, bands and saddle relaxed again in r²SCAN, in our DFT code, with steps from PET-MAD (95 atoms): 6,579 s on 8 vCPUs (Intel Xeon).", "tighter r²SCAN relaxations of the phases in our DFT code (95 atoms): 352 s on 8 vCPUs (Intel Xeon).", "r²SCAN single points in our DFT code, with a search for lower electronic states (95 atoms): 949 s on 8 vCPUs (Intel Xeon).", "the phases, bands and saddle relaxed again in PBEsol, in our DFT code, with steps from PET-MAD (95 atoms): 1,217 s on 8 vCPUs (AMD EPYC).", "tighter PBEsol relaxations of the phases in our DFT code (95 atoms): 697 s on 8 vCPUs (Intel Xeon).", "PBEsol single points in our DFT code, with a search for lower electronic states (95 atoms): 295 s on 8 vCPUs (Intel Xeon).", "the phases, bands and saddle relaxed again in LDA, in our DFT code, with steps from PET-MAD (95 atoms): 3,467 s on 8 vCPUs (AMD EPYC).", "tighter LDA relaxations of the phases in our DFT code (95 atoms): 168 s on 8 vCPUs (Intel Xeon).", "LDA single points in our DFT code, with a search for lower electronic states (95 atoms): 268 s on 8 vCPUs (Intel Xeon).", "HSE06 single points in our DFT code, with a search for lower electronic states, 2 runs (95 atoms): 71 to 78 s each on one H100.", "r²SCAN+rVV10 single points in our DFT code, with a search for lower electronic states, 3 runs (95 atoms): 188 to 549 s each on 8 vCPUs (AMD EPYC, Intel Xeon)."]}